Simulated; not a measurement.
{"formula": "MgHf12In3", "space_group": "P4/mmm", "property": "orbital make-up of the electronic states", "method": {"name": "r²SCAN, with Löwdin's projections of the states", "program": "our DFT code", "known_error": "In our tests on 61 crystals, our DFT code and VASP agreed within 0.05 eV on a centre and 1 point on a share nine times in ten, but another choice of orbitals often changes a share by 10 to 60% of itself, and typically moves a centre by 0.1 eV, or by 0.3 for an early metal's d and 0.7 for a metal's p."}, "notes": ["Our DFT code projects the states on free atoms' orbitals, made orthogonal by Löwdin's method, and our own script averages over energy, so counts and shares are approximate.", "A shell's centre is the mean energy of the middle 80% of its filled states, over all its element's atoms, and its marks are the means around their 10% and 90% points. Its count includes its share of the bonds, so a formally empty shell has one too.", "Energies are from the Fermi level, and states are counted down to −17 eV. A shell may have gaps between its marks, so its centre is a mean and needn't be a level. Weight in a distant band can pull a mark far out, and the centre too.", "Densities of states are of both spins, and are converged to about 5%, except beside narrow peaks and in dips. Those at the Fermi level are averaged over about 0.1 eV, so beside a steep edge they take in its tail.", "The rest of the states lies in shells that aren't named, such as most elements' outer s, or in no orbital, as between the atoms. Most metals' empty p shells aren't projected on, so their neighbours' counts and shares take in part of that weight.", "These states are calculated without spin–orbit coupling, which would split Hf 5d and In 5p."], "structure": {"cell": {"a": 4.415, "c": 17.668}, "sites": [["Mg", "1a", 0, 0, 0], ["Hf", "1c", 0.5, 0.5, 0], ["Hf", "1d", 0.5, 0.5, 0.5], ["Hf", "2h", 0.5, 0.5, 0.2509], ["Hf", "4i", 0, 0.5, 0.125], ["Hf", "4i", 0, 0.5, 0.3751], ["In", "1b", 0, 0, 0.5], ["In", "2g", 0, 0, 0.2496]], "relaxed_in": "r²SCAN", "starting_structure": "a calculated one from the Alexandria database"}, "values": {"filled_shells": {"Hf 5d": {"electrons_per_atom": 3.1, "centre_eV": -1.54, "lower_mark_eV": -4.0, "upper_mark_eV": -0.3}, "In 5s": {"electrons_per_atom": 1.0, "centre_eV": -6.56, "lower_mark_eV": -7.9, "upper_mark_eV": -4.0}, "In 5p": {"electrons_per_atom": 2.5, "centre_eV": -2.75, "lower_mark_eV": -5.1, "upper_mark_eV": -1.1}}, "states_at_the_fermi_level_per_eV_per_atom": 0.85, "mean_states_per_eV_per_atom_in_ranges_from_the_fermi_level": {"−1.5 to 0 eV": 0.95, "−0.3 to 0 eV": 0.76, "0 to 0.3 eV": 0.69, "0 to 1.5 eV": 0.87}, "shares_at_the_fermi_level_percent": {"Hf 5d": 84, "In 5p": 5, "the rest": 11}, "states_at_the_fermi_level_per_eV_per_atom_of_its_element": {"Hf 5d": 0.94, "In 5s": 0.019, "In 5p": 0.21}}, "ground_state": {"method": "r²SCAN", "program": "our DFT code", "energy_above_hull_meV_per_atom": 27, "magnetic_order": "none"}, "notes_on_the_results": {"notes": ["Within 1.5 eV of the Fermi level the density of states, per eV and atom and averaged over about 0.1 eV, is highest (1.36) at +0.70 eV. It stays above half of that from +0.38 to +1.23 eV. Within 1.5 eV of the Fermi level it is lowest (0.19) at the upper end of that range."]}, "run_times": {"this_property": ["Our DFT code, r²SCAN single point with density of states (16 atoms, 192 k-points, 900-point k-mesh for the density of states): 1.8 min on 16 vCPUs (Intel Xeon)."]}}